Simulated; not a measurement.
{"formula": "YAg3Zn2", "space_group": "P6_3/mmc", "property": "relaxed structure and formation energy", "method": {"name": "r²SCAN", "program": "dft", "known_error": "On alloys and other crystals with few anions or none in our tests, it missed measured formation enthalpies by 0.05 eV per atom and volumes by 1.5% on average. Its competing phases and elements may have used any of our builds. Put on one zero, their energies agreed within 0.13 meV per atom in nine of ten, but about one magnetic run in fifty ended in another state."}, "notes": ["The hull is built from a list of measured and predicted phases of these elements, in the same method. Most of those were relaxed by a learned potential and then loosely by DFT, which in a few left the potential's cell as it was.", "In our tests the cohesive energies of 22 transition metals missed by 0.4 eV per atom on average, and a compound carries its elements' errors in proportion.", "The states at the Fermi level are averaged over about 0.1 eV.", "A label such as Ag1 counts that element's sites, in the structure's order.", "The formation energy is relative to hcp Y (ferromagnetic in r²SCAN, unlike the real metal; the moments lower that metal by about 40 meV per Y atom), fcc Ag and hcp Zn.", "Our list of phases has no other structure of this formula, so none was compared."], "structure": {"cell": {"a": 4.527, "c": 12.594}, "sites": [["Y", "2b", 0, 0, 0.25], ["Ag", "2a", 0, 0, 0], ["Ag", "4f", "1/3", "2/3", 0.1009], ["Zn", "4f", "1/3", "2/3", 0.6181]], "relaxed_in": "r²SCAN", "before_relaxation": {"source": "a calculated one from the Alexandria database", "space_group": "P6_3/mmc", "cell": {"a": 4.619, "c": 12.381}, "sites": [["Y", "2b", 0, 0, 0.25], ["Ag", "2a", 0, 0, 0], ["Ag", "4f", "1/3", "2/3", 0.1074], ["Zn", "4f", "1/3", "2/3", 0.6186]]}}, "values": {"formation_energy_eV_per_atom": -0.203, "energy_above_hull_meV_per_atom": 61, "cohesive_energy_eV_per_atom": 2.82, "band_gap_eV": 0.0, "states_at_fermi_level_per_eV_per_atom": 0.43, "unenhanced_sommerfeld_coefficient_mJ_per_K2_per_mol_of_atoms": 1.01, "density_g_per_cm3": 8.07, "volume_Å3_per_atom": 18.62, "magnetic_order": "none", "dimensions_of_bonding": 3, "is_polar": false, "nearest_neighbours_Å": {"Ag–Zn": 2.62, "Ag–Ag": 2.91, "Y–Zn": 3.1}, "neighbours": {"Y": "6 Zn at 3.10 Å and 8 Ag (2 at 3.15 and 6 at 3.22 Å)", "Ag1": "6 Ag at 2.91 Å, 6 Zn at 3.01 Å and 2 Y at 3.15 Å", "Ag2": "4 Zn (3 at 2.62 and 1 at 2.76 Å), 3 Ag at 2.91 Å and 3 Y at 3.22 Å", "Zn": "7 Ag (3 at 2.62, 1 at 2.76 and 3 at 3.01 Å), 3 Y at 3.10 Å and 1 Zn at 3.32 Å"}, "lowest_mixture_of_other_formulas": [{"formula": "Y2Ag4Zn3", "space_group": "Fmmm", "share_of_atoms": 0.688, "formation_energy_eV_per_atom": -0.333, "structure_is_from": "Alexandria"}, {"formula": "Ag", "share_of_atoms": 0.181}, {"formula": "Y2Ag2Zn15", "space_group": "R-3m", "share_of_atoms": 0.132, "formation_energy_eV_per_atom": -0.268, "structure_is_from": "Alexandria"}], "energy_above_that_mixture_meV_per_atom": 61}, "notes_on_the_results": {"notes": ["DFT reaches this structure both by itself and after a learned potential has taken the relaxation's first steps. No distortion of lower symmetry was looked for, except any that an order of spins or orbitals brings, so the crystal may be unstable against one.", "No lower state came from starting with parallel or opposed spins."]}, "run_times": {"relaxation_and_ground_state": ["The learned potential PET-MAD, first guess at the structure, which DFT may not use (12 atoms): 9 s on 4 vCPUs (AMD EPYC).", "r²SCAN single point, 9 runs (12 atoms): from 8 s (192 k-points, light settings) to 37 s (192 k-points, spin-polarised, light settings) on 4 vCPUs (Intel Xeon), summing to 3.3 min.", "r²SCAN single point, 3 runs (24 atoms, spin-polarised, light settings): from 9 s (128 k-points) to 30 s (96 k-points) on 16 vCPUs, summing to 57 s.", "r²SCAN relaxation, 2 runs (12 atoms): 13 s (484 k-points, 5 steps) and 15 s (192 k-points, 8 steps) on 16 vCPUs (Intel Xeon).", "r²SCAN relaxation (12 atoms, 108 k-points, 4 steps): 13 s on 4 vCPUs (Intel Xeon).", "r²SCAN single point with band energies (12 atoms, 324 k-points, bands at 120 k-points): 11 s on 16 vCPUs (Intel Xeon).", "Together these used 40 vCPU-minutes."]}}